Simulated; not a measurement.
{"material": "amorphous Si₄₂Al₂₃Zr₂₃Sr₁₂ oxynitride with 44% N", "nominal_atomic_percent": {"Al": 9.4, "N": 26.02, "O": 33.11, "Si": 17.17, "Sr": 4.9, "Zr": 9.4}, "how_its_cells_were_made": "The learned potential PET-MAD-S 1.6 cooled 6 melts of about 101 atoms (starting temperature 3900 to 4200 K) at 86 to 91 K/ps, with its pressure corrected to DFT's, to 45% of their starting temperature, and then to 300 K in a few ps. VASP, in r²SCAN+rVV10 without spin, then relaxed each glass's atoms and volume at 0 K. Springs kept the hot anions from pairing. So fast a quench leaves more disorder than a real glass has, and the composition may really crystallise or unmix.", "cell": "Number 5 of 6. One cell's values scatter about the glass's.", "atoms_in_the_cell": {"Al": 9, "N": 25, "O": 33, "Si": 17, "Sr": 5, "Zr": 9}, "structure": {"method": "A learned potential's quench, last relaxed in r²SCAN+rVV10 by our DFT code.", "cubic_cell_side_angstrom": 10.818, "positions_angstrom": {"Al": [[7.02, 0.18, 2.99], [2.24, 9.98, 5.98], [2.06, 6.43, 3.35], [9.62, 4.19, 9.56], [0.33, 2.72, 1.04], [6.48, 9.5, 0.39], [9.19, 9.88, 1.5], [4.34, 5.21, 4.98], [7.89, 1.31, 10.64]], "N": [[7.27, 1.64, 1.64], [3.9, 9.5, 5.36], [9.68, 7.95, 1.22], [9.43, 0.24, 0.05], [8.21, 2.92, 9.72], [6.95, 7.91, 10.35], [7.19, 5.73, 5.23], [6.8, 9.37, 5.18], [9.9, 8.39, 9.3], [1.01, 9.54, 0.3], [6.51, 0.19, 10.0], [3.9, 2.36, 8.33], [5.49, 4.51, 9.39], [3.22, 7.87, 2.75], [4.22, 10.27, 8.61], [6.37, 4.88, 0.99], [5.6, 0.58, 6.82], [4.82, 4.72, 6.7], [5.44, 0.49, 3.93], [8.31, 5.56, 9.77], [8.6, 6.04, 2.92], [4.92, 6.98, 4.78], [7.59, 3.48, 3.54], [4.04, 6.54, 0.22], [7.45, 9.58, 1.98]], "O": [[9.26, 8.21, 4.15], [0.49, 0.37, 8.88], [2.21, 7.47, 5.04], [5.88, 7.25, 2.18], [0.49, 7.29, 3.26], [1.88, 5.36, 1.93], [9.37, 4.16, 5.22], [9.79, 2.67, 2.1], [10.53, 10.4, 2.55], [0.28, 3.99, 10.58], [8.45, 1.02, 3.88], [2.68, 5.07, 4.31], [6.98, 9.35, 7.9], [2.55, 0.68, 6.77], [1.18, 1.46, 0.15], [1.15, 9.88, 4.59], [2.94, 10.8, 2.54], [1.41, 2.71, 2.37], [4.35, 2.01, 2.04], [0.98, 9.07, 6.95], [3.06, 2.01, 4.23], [7.31, 4.24, 7.54], [4.73, 9.15, 0.76], [0.8, 3.31, 5.99], [4.92, 4.18, 3.65], [6.48, 6.75, 7.61], [0.05, 6.07, 6.02], [10.26, 4.3, 7.91], [9.01, 8.35, 6.74], [8.78, 0.03, 6.75], [3.78, 4.01, 0.72], [2.92, 4.81, 8.88], [0.98, 6.9, 10.45]], "Si": [[3.67, 8.05, 4.5], [6.42, 5.4, 6.72], [5.39, 10.37, 5.38], [0.0, 8.17, 10.71], [0.26, 0.18, 10.53], [3.97, 0.86, 7.58], [8.25, 4.88, 4.21], [3.95, 1.03, 3.32], [10.58, 4.48, 6.31], [4.27, 4.01, 8.22], [5.92, 10.55, 8.48], [7.86, 9.51, 6.47], [7.2, 4.22, 9.24], [4.94, 5.06, 0.11], [4.43, 7.7, 1.48], [9.7, 7.34, 2.82], [8.42, 2.23, 2.75]], "Sr": [[0.49, 1.56, 4.26], [4.47, 7.67, 8.73], [1.4, 2.59, 8.2], [3.69, 0.59, 0.02], [7.52, 2.19, 6.0]], "Zr": [[8.07, 7.42, 8.77], [2.99, 3.69, 2.79], [10.23, 9.83, 7.98], [6.01, 3.31, 2.19], [7.61, 6.5, 0.89], [6.77, 7.48, 4.08], [1.45, 9.51, 2.46], [0.13, 7.92, 5.39], [2.11, 5.37, 10.74]]}}, "density": {"method": "The volume that VASP's r²SCAN+rVV10 gave after the learned potential's quench.", "known_error": "It was 4% from the measured density (root mean square) in 45 oxide glasses and dense films.", "g_per_cm3": 3.75}, "thermal_conductivity": {"method": "Calculated by the harmonic theory of Allen and Feldman, in r²SCAN+rVV10 without spin, by our plane-wave PAW DFT code. That relaxed the cell's atoms again at its volume, to 0.003 eV/Å, and found its force constants by perturbation theory, at 500 eV and Γ. They were interpolated to 4×4×4 wavevectors, with the long-ranged forces of the Born charges. A mode's diffusivity sums its couplings to the others by the heat flux, and we gave that sum's delta function a Gaussian's standard deviation of 1.5 meV, which is four spacings of the lower half of the modes. The modes have Bose–Einstein statistics, and the structure is frozen at every temperature. Anharmonicity, the long free paths of sound waves, any electrons' heat and a film's interfaces are left out.", "known_error": "It usually reads low, and it failed its check on films. For about 55 bulk oxide glasses at room temperature, it gave a median 0.8 of the measured value, and 0.65 to 1.1 for eight in ten. About a quarter of those were measured as diffusivities, which we multiplied by our own heat capacities. For 19 oxide and nitride films the median was 0.8 too, but that range was 0.5 to 1.6, and it predicted the changes between one laboratory's films no better than assuming none. In–Zn and In–Ga–Zn oxides read 0.45 to 0.75, and no oxide of Hf or Zr could be checked. Other temperatures are nearly unchecked, and the cold values can be much lower still, as Si₃N₄'s was at 100 K.", "at_300_k_w_per_m_k": 0.855, "along_x_y_and_z_at_300_k_w_per_m_k": [0.792, 0.896, 0.879], "by_temperature_w_per_m_k": {"100 K": 0.387, "150 K": 0.562, "200 K": 0.69, "250 K": 0.785, "300 K": 0.855, "400 K": 0.949, "500 K": 1.01, "600 K": 1.04}}, "dielectric_response": {"method": "Perturbation theory in r²SCAN+rVV10 by our DFT code, on a shifted 2×2×2 mesh, with the ions' part from the harmonic modes at Γ. One soft mode can dominate that part in a cell.", "known_error": "These weren't themselves checked against measurements. In 356 oxide cells both constants were a median 2% above those of a method in VASP, whose static constant erred by about 25% against measured oxides. That one was 1.6 to 1.8 times too high for five of nine films with much La or Zr, and only 0.4 to 0.6 of the four highest measured constants, those of Nb₂O₅, SrTa₂O₆, LaLuO₃ and a bismuth borate.", "electronic_dielectric_constant": 3.77, "static_dielectric_constant": 11.5, "mean_born_charges_e": {"Al": 2.76, "N": -2.48, "O": -2.13, "Si": 3.16, "Sr": 2.6, "Zr": 4.51}}, "run_times": ["r²SCAN+rVV10 relaxation, perturbation theory with a field and Allen–Feldman sums in our DFT code (98 atoms): 400 s on 16 vCPUs (AMD EPYC)."]}